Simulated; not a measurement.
{"formula": "Ca6N3Br2F", "space_group": "P-3m1", "property": "spin–orbit splittings at the band edges", "method": {"name": "r²SCAN with spin–orbit coupling", "program": "dft", "known_error": "In our tests on 11 semiconductors with no atom heavier than tellurium, r²SCAN's split-off energies were typically 5% under the measured ones (in Carrier and Wei, arXiv:cond-mat/0403409), while its gaps are usually too narrow, and its spin splittings have had only one test against measurement (Sakano et al., arXiv:1205.3005)."}, "notes": ["The bands, and so the gap, were made self-consistent with spin–orbit coupling, with no atom moved.", "The crystal has an inversion, which with time reversal keeps every level twofold, so no band's spins are split.", "The remaining notes are on the crystal's structure and ground state.", "The gap in r²SCAN is typically 20 to 30% too narrow, by our tests."], "values": {"r²SCAN_gap_without_the_coupling_eV": 2.68, "r²SCAN_gap_with_the_coupling_eV": 2.68, "valence_top_at": "M", "conduction_bottom_at": "Γ", "valence_spin_splitting_meV": 0, "valence_spin_splitting_coefficient_α_eV_Å": 0, "conduction_spin_splitting_meV": 0, "conduction_spin_splitting_coefficient_α_eV_Å": 0}, "structure": {"cell": {"a": 3.646, "c": 19.391}, "sites": [["Ca", "2c", 0, 0, 0.2934], ["Ca", "2d", "1/3", "2/3", 0.0631], ["Ca", "2d", "1/3", "2/3", 0.5806], ["N", "1a", 0, 0, 0], ["N", "2d", "1/3", "2/3", 0.3564], ["Br", "2d", "1/3", "2/3", 0.8218], ["F", "1b", 0, 0, 0.5]], "relaxed_in": "r²SCAN", "starting_structure": "a calculated one, made by putting other elements into a structure from the Materials Project or the Crystallography Open Database and relaxing it with the learned potential PET-OMat"}, "ground_state": {"method": "r²SCAN", "program": "dft", "energy_above_hull_meV_per_atom": 10, "magnetic_order": "none"}, "notes_on_the_results": {"notes": ["Without the coupling, neither edge is a threefold level that lies clear of the other bands, so no split-off energy is given."]}, "run_times": {"this_property": ["r²SCAN+SOC single point with band energies (12 atoms, 98 k-points, with a search for the band edges over many further k-points): 4 s on 16 vCPUs (AMD EPYC)."]}}